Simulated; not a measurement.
{"formula": "NaInAl2Br8", "space_group": "P-3m1", "property": "band gap", "method": {"name": "HSE06, without phonons or spin–orbit coupling, but for the values that name the coupling", "program": "dft"}, "values": {"band_gap_eV": 4.25, "gap_type": "indirect", "valence_top_at": "H", "conduction_bottom_at": "A", "least_direct_gap_eV": 4.67, "least_direct_gap_at": "A", "band_gap_with_spin_orbit_eV": 4.22}, "structure": {"cell": {"a": 7.475, "c": 9.15}, "sites": [["Na", "1a", 0, 0, 0], ["In", "1b", 0, 0, 0.5], ["Al", "2d", "1/3", "2/3", 0.3079], ["Br", "2d", "1/3", "2/3", 0.5564], ["Br", "6i", 0.1663, 0.8337, 0.2176]], "relaxed_in": "r²SCAN+rVV10", "starting_structure": "a calculated one from the Alexandria database"}, "ground_state": {"method": "r²SCAN+rVV10", "program": "dft", "energy_above_hull_meV_per_atom": 63, "band_gap_eV": 3.86, "magnetic_order": "none"}, "notes_on_the_results": {"notes": ["The gap with spin–orbit coupling is HSE06's, less the 0.03 eV that the coupling takes from the gap in r²SCAN on this structure."], "on_the_method": {"known_error": "In our tests on ten ionic halides to which it gave 4 to 6 eV, HSE06 was 1.1 to 2.6 eV narrower than the measured band gap."}}, "run_times": {"this_property": ["HSE06 single point with band energies (12 atoms, 18 k-points, bands at 2 k-points): 10 s on 16 vCPUs (AMD EPYC).", "r²SCAN single point, 2 runs (12 atoms): 9 s (18 k-points) and 18 s (100 k-points) on 4 vCPUs (Intel Xeon).", "r²SCAN single point with band energies, 2 runs (12 atoms, 18 k-points): 14 s (bands at 12 k-points) and 20 s (bands at 25 k-points) on 4 vCPUs (Intel Xeon).", "r²SCAN+SOC single point with band energies (12 atoms, 18 k-points, with a search for the band edges over many further k-points): 5 s on 16 vCPUs (AMD EPYC).", "Together these used 8.1 vCPU-minutes.", "Of these, the runs added for a study of the band edges with spin–orbit coupling (methods run: r²SCAN, r²SCAN+SOC) used 5.4 vCPU-minutes.", "A calculation may also rest on runs that weren't added for it."]}}